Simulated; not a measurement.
{"formula": "HgPuO2(TeO3)2", "space_group": "C2/m", "property": "effective masses", "method": {"name": "r²SCAN+rVV10 without spin–orbit coupling or phonons, as the bare bands' conductivity masses, averaged over each edge's carriers at 300 K", "program": "The DFT code and BoltzTraP2 26.3.1"}, "notes": ["The layers lie in the bc plane.", "A carrier's mass is the harmonic mean over directions.", "The distance to the next band is the least at one k-point, among the states within 0.1 eV of the edge.", "The moments are held in their order, which a real crystal may have lost at 300 K. Another order, even of nearly the same energy, can halve or double a heavy mass.", "Values are capped at 50 mₑ. A heavier mass is only rough, and the interpolation's noise can make it far too light.", "In reality an actinide's 5f bands are much changed by spin–orbit coupling and by correlation, which are left out, so the figures for any edge that is made of them are only a rough guide.", "The remaining notes are on the crystal's structure and ground state.", "A partly filled 5f shell has several states in r²SCAN, and a calculation can end in one that is up to 0.1 eV per atom above the lowest, with another gap and another ranking of the magnetic orders.", "r²SCAN puts the filled 5f levels of plutonium too high and the empty ones too low, so the real gap may be much wider than r²SCAN's, as it was by 1.5 to 2 eV in our tests of three dioxides.", "With spin–orbit coupling a gap in r²SCAN+rVV10 is usually too narrow, so it needn't be nearer the real one than the gap without.", "r²SCAN+rVV10 can choose the wrong magnetic order, or give one to a crystal that really has none."], "caution": "Some of these results are doubtful; see the notes after them.", "structure": {"cell": {"a": 12.564, "b": 5.912, "c": 5.436, "beta": 111.64}, "sites": [["Hg", "2a", 0, 0, 0], ["Pu", "2d", 0, 0.5, 0.5], ["Te", "4i", 0.2141, 0, 0.7028], ["O", "4i", 0.1612, 0, 0.9875], ["O", "4i", 0.4361, 0, 0.152], ["O", "8j", 0.1233, 0.2284, 0.4848]], "relaxed_in": "r²SCAN+rVV10", "starting_structure": "a calculated one from the Alexandria database"}, "values": {"electron_mass_mₑ": 8.1, "electron_masses_by_direction_mₑ": {"along b": 2.7, "at 7° from [10−1]": "over 50", "at 26° from the normal to the ab plane": "over 50"}, "electron_mass_within_layers_mₑ": 5.4, "electron_density_of_states_mass_mₑ": 13, "effective_density_of_conduction_states_at_300_K_per_cm3": 1.1e+21, "distance_to_the_next_conduction_band_of_its_spin_eV": 0.23, "hole_mass_mₑ": 16, "hole_masses_by_direction_mₑ": {"along b": 8.0, "normal to the bc plane": 32, "along c": 38}, "hole_mass_within_layers_mₑ": 13, "hole_density_of_states_mass_mₑ": 14, "effective_density_of_valence_states_at_300_K_per_cm3": 1.4e+21, "distance_to_the_next_valence_band_of_its_spin_eV": 0.0}, "ground_state": {"method": "r²SCAN+rVV10", "program": "dft", "energy_above_hull_meV_per_atom": 66, "magnetic_order": "antiferromagnetic", "kind_of_order_is_decided_in_this_method": false}, "notes_on_the_results": {"notes": ["Electrons: 2.71 mₑ along b, 4100 at 7° from [10−1] and 4600 at 26° from the normal to the ab plane, with a harmonic mean of 8.12. Within the layers the mass runs from 2.71 mₑ along b to 4300 along c, with a harmonic mean of 5.42, or 5.14 with the heavier counted as 50. Their density-of-states mass, with all bands and valleys, is 12.8 mₑ. At the edge's own wavevector, the next band of its spin lies 0.35 eV higher. Among the states within 0.1 eV of the edge, that vertical distance falls to about 0.23 eV.", "The gap of these bands, 1.63 eV, is well under HSE06's, 2.89, so their edges may be other states than the real ones, or have other shapes.", "The magnetic cell is twice as large as the crystal's primitive cell. That folds the bands, so the next band can be the same one, brought from another wavevector.", "The remaining notes are on the crystal's structure and ground state.", "The ground state's moments on plutonium are the spins alone, without the orbital moments that spin–orbit coupling brings. The real moments on plutonium, and their order, may be quite different, or they may vanish.", "The magnetic order is undecided, since the lowest states are too close to rank with confidence.", "The gap depends on the order: in r²SCAN+rVV10 and on the same k-points, another state, with a net moment of 2.0 μB per formula unit, has a gap that is 0.07 eV narrower."], "on_the_method": {"known_error": "We have no test on magnets or on bands as narrow as its electrons' and holes', whose masses depend strongly on the functional, and whose real carriers often hop as small polarons."}}, "run_times": {"this_property": ["r²SCAN+rVV10 single point with band energies, 5 runs (24 atoms, 120 k-points, spin-polarised): from 52 s (bands at 57 k-points) to 98 s (bands at 320 k-points) on 16 vCPUs, summing to 7.3 min.", "BoltzTraP2, band interpolation and Boltzmann transport (24 atoms, 12 bands, 311 irreducible k-points): 11 s on 4 vCPUs (AMD EPYC).", "Together these used 1.9 vCPU-hours."]}}